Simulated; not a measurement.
{"defect": "a vacancy of Ga", "place": "1.6 Å into the GaN from interface 2, the N face, (000-1), of GaN under HfO₂", "stack": "HfO₂ on GaN(0001)", "series": ["the Ga vacancy in a stack of HfO₂ on GaN(0001), by its depth at interface 2, the N face, (000-1), of GaN under HfO₂"], "model": "The clean cell has 263 atoms and is 11.5 × 11.5 Å in the plane. It repeats 13 Å of GaN and 10 Å of amorphous HfO₂, with no vacuum. The cell is a periodic stack of 13 Å of GaN(0001), at its own r²SCAN lattice in the plane, and 10 Å of amorphous HfO₂, of about 9.7 g/cm³. The channel's two faces have 14 Ga–O, 12 N–Hf, 3 N–H and 1 Ga–H bonds. The film has just enough oxygen to close every shell. The learned potentials NEP89 and PET-MAD melted the film and cooled it over about 110 ps, with restraints that kept the faces' chosen bonds, the layers and a small dipole, and kept it from crystallising. It was chosen from several such quenches for a clean gap and a weak field in the channel, in r²SCAN. r²SCAN made and undid 12 defects in it, to let it settle, and relaxed its atoms and its period. A real interface has many local structures, and this is only one model.", "method": "Plane-wave PAW DFT in our DFT code, with waves that fade out about a cutoff of 510 eV and end at 561, the one k-point (¼, ¼, ¼) and 0.01 eV of Gaussian smearing. The meta-GGA r²SCAN and the screened hybrid HSE06 each relaxed all the atoms, at a fixed lattice. The learned potential PET-MAD, which knows no charge, relaxed 86 starts near this site and proposed 32 forms. Rough neutral single points, and then the relaxed states' orbitals, suggested which charges could be stable with the Fermi level between about -0.7 and 4.8 eV on HSE06's scale below. No charge past ±4 was tried, nor past ±2 in a cell that differs from the clean one only by an O atom or an added H. r²SCAN relaxed the likeliest forms, and some that were built by rule, with the charge +4, +3, +2, +1, 0, −1, −2 or −3. In each charge that it held, it also relaxed any new form among the lowest two that another learned potential found from those forms and 32 or more distortions. That search had two rounds, whose starts and forms are counted together, repeats included. The second had more and other distortions, and handed up to twice as many forms to r²SCAN. In the end each charge's Gaussian was moved across the layers from the defect's centre, by its fitted dipole over that charge and by 4 Å at most. The dipole was fitted again there, and that correction is the one used unless it gave a lower energy. The forms were then ranked again. HSE06 relaxed the lowest of them and further starts, with the charge +4, +3, +2, +1, 0, −1, −2 or −3. Each charge's lowest state was then solved again, in every functional, with a free spin and a search for lower electronic states. A charge counts only if it stays at the defect. Its periodic images are removed by this study's own solution of Komsa and Pasquarello's model, with a Gaussian charge and a fitted dipole between layers of calculated permittivity, lined up at the far atoms. As a check, HSE06 relaxed each state again in a cell of twice the area, without that search. A layer's band edges are calculated apart, in the same functional on a k-mesh, and lined up by the potential at its inner atoms. They are the bulk material's, and lack a thin layer's confinement, though a monolayer's are those of the lone sheet. A crystal's have r²SCAN's shift from spin–orbit coupling, which nothing else has, and a glass's lie in the tails of its bands. No energy has vibrations or temperature.", "known_errors": "Against 10 measured levels of dangling bonds at Si and SiC under SiO₂, HSE06 was 0.58 eV off on average (28% of the gap). That failed our check, as it did no better between like cases than predicting no change. On Si its +1/0 levels were on average 0.31 eV too low (28%), and its 0/−1 levels 0.13 eV too high (12%). On the hollow site, which was tried afterwards, its +1/0 level was 0.43 eV too low (13%), and its 0/−1 level 0.92 eV too high (28%). Against 46 measured levels of main-group defects in bulk crystals, placed in the middle of such stacks' channels, HSE06 gave a value for 43, and was 0.13 eV off on average (7% of the gap). That missed our marks, but beat predicting no change between like cases. Against 24 measured levels of transition metals placed likewise, HSE06 was 0.18 eV off on average (13% of the gap). That passed our check. Against 9 measured levels in insulators, which are less surely assigned, HSE06 gave a value for 7, and was 0.54 eV off on average (8% of the insulator's calculated gap), mostly too low. That missed our marks, but beat predicting no change between like cases. Against 36 measured valence offsets at insulators, HSE06 was 0.73 eV off on average (36% of their size), mostly too low. That missed our marks, but beat predicting no change between like cases. HSE06's isotropic hyperfine couplings were a median of 22% from 9 measured ones. That missed our marks, but beat predicting no change between like cases. This stack's HSE06 barrier for holes from GaN into amorphous HfO₂, at its (0001) face, is 0.45 eV (75%) over the median of 5 laboratories' measurements, which span 1.1 eV. This stack's HSE06 barrier for holes from GaN into amorphous HfO₂, at its (000-1) face, is 0.71 eV (51%) under one laboratory's measurement. A 4×4 k-mesh moved r²SCAN's formation energies of seven defects by up to 0.03 eV (about 1%) in a stack on Si that is 12 Å wide, and a Si vacancy's by 0.18 eV (about 5%) in one of 11 Å. The search for forms had one round unless the method says two, and it can miss a lower one, above all in a glass. After one round, a harder search put some charge over 0.1 eV lower in r²SCAN in 18 of 70 random defects, by 0.55 eV on average (19% of those formation energies) and up to 1.3. After two, a third round did so in 8 of 50 others, by 0.47 eV on average (23% of those formation energies) and up to 1.0. A state with fewer than two unpaired electrons had our DFT code's light search for lower electronic states, and its standard one lowered none of 180 such states. In 139 defects, VASP's r²SCAN levels on the same structures differed by 0.02 eV on average (0.8% of the first layer's HSE06 gap).", "notes": ["In HSE06's charge +4 a neighbouring N has moved into the vacant site and left its own, which makes another defect. So a level between such a charge and another joins two different defects.", "In HSE06 these atoms have left their sites in the clean stack, by up to 3.0 Å: in charge +4, +1 and −1, N3, O237 and O254; in charge +3, +2 and 0, N3 and O237; in charge −2 and −3, O254 and Hf255. The energies and levels of such a charge include that rearrangement.", "In HSE06's charge +4, +3, +2, +1, 0, −1 and −2 the stack has rebonded well beyond the defect, and an atom over 5 Å away has moved by over 1 Å. Its energy and levels include that rearrangement.", "In HSE06's charge +4, +3, +2, +1, 0, −1, −2 and −3 the atoms that have moved or rebonded reach nearly or right across the cell, so that form may need its own periodic images. ", "At a level outside the gap of GaN, one of the two charges would in time give its carrier to those bands. It stays at the defect here, since this thin cell's gap is wider or its own atoms hold it."], "conventions": "Edges, levels and orbitals count from each functional's own valence edge of GaN, where that layer comes nearest to the defect. A formation energy has the Fermi level there, and exchanges atoms with α-Ga. A solid element has its r²SCAN structure, a dense k-mesh, and no spin unless it's Cr, Mn, Fe, Co or Ni. A hybrid's energy for a metal is a doubtful zero, as the program often warned there of an unstable state, and its search lowered Co and Ni by 0.1 to 0.3 eV an atom. Atoms keep their numbers in the clean stack. The near atoms' places count from the defect's centre, with z across the layers. Each is at its periodic image nearest that, so a bond may cross the cell's edge. An IAO charge is an atom's charge in our DFT code's intrinsic atomic orbitals. A distortion includes any shift of whole layers against each other, which so small a cell can exaggerate.", "the_site_in_the_clean_stack_in_HSE06": {"atoms": [{"atom": "Ga18", "bonds_angstrom": ["N 1.953", "N 1.957", "N 1.966", "N 1.968"], "bond_angles_degrees": [106.0, 107.0, 107.8, 109.7, 112.5, 113.6], "iao_charge": 0.78}], "distances_between_its_neighbours_angstrom": [3.14, 3.16, 3.16, 3.21, 3.26, 3.28]}, "band_edges_eV": {"HSE06": {"GaN": {"valence": 0.0, "conduction": 3.21}, "amorphous HfO₂": {"valence": -0.67, "conduction": 4.88}}, "HISS": {"GaN": {"valence": 0.0, "conduction": 4.06}, "amorphous HfO₂": {"valence": -0.82, "conduction": 5.54}}, "TASK": {"GaN": {"valence": 0.0, "conduction": 3.11}, "amorphous HfO₂": {"valence": -0.54, "conduction": 4.78}}, "G₀W₀ from HSE06, in the bulk crystal, on HSE06's scale, with no like correction to the defect's levels": {"known_error": "G₀W₀'s edges aren't shown to be better than the hybrids'. It has no vertex terms or vibrations, its gap of Si is 1.41 eV, or 26% over the 1.12 measured at room temperature, and a start from r²SCAN made seven crystals' gaps 6 to 15% narrower.", "GaN": {"valence": -0.8, "conduction": 3.11}}}, "lowest held charges as the Fermi level rises through the gap of GaN": {"HSE06": ["+4", "+2", "+1", "0", "−1", "−3"], "HISS": ["+4", "+2", "+1", "0", "−1", "−3"], "TASK": ["+4", "+3", "+2", "+1", "0", "−3"]}, "charge_transition_levels": [{"charges": "+4/+3", "eV": {"HSE06": 1.4, "HISS": 1.77, "TASK": 0.14}, "against GaN": {"in the gap": ["HSE06", "HISS", "TASK", "r²SCAN"]}, "in_HSE06": {"both_charges_can_be_the_lowest": false, "mass_weighted_distortion_angstrom_root_u": 14.5, "that without the shift of the whole GaN against the rest": 11.5, "note": "The two charges differ in their bonds, so the distortion and any relaxation energy include that rebonding, which may have a barrier.", "from the edges of GaN, eV": {"over_valence": 1.4, "under_conduction": 1.81}, "from the edges of amorphous HfO₂, eV": {"over_valence": 2.07, "under_conduction": 3.49}, "at the fixed atoms of charge +4": {"vertical_level_eV": 2.31}, "at the fixed atoms of charge +3": {"vertical_level_eV": -0.12, "relaxation_energy_eV": 1.52}}}, {"charges": "+4/+2", "eV": {"HSE06": 1.15, "HISS": 1.46, "TASK": 0.32}, "against GaN": {"in the gap": ["HSE06", "HISS", "TASK", "r²SCAN"]}, "in_HSE06": {"both_charges_can_be_the_lowest": true, "mass_weighted_distortion_angstrom_root_u": 14.1, "that without the shift of the whole GaN against the rest": 11.2, "note": "The two charges differ in their bonds, so the distortion and any relaxation energy include that rebonding, which may have a barrier.", "from the edges of GaN, eV": {"over_valence": 1.15, "under_conduction": 2.06}, "from the edges of amorphous HfO₂, eV": {"over_valence": 1.82, "under_conduction": 3.73}}}, {"charges": "+3/+2", "eV": {"HISS": 1.14, "TASK": 0.51}, "against GaN": {"in the gap": ["HSE06", "HISS", "TASK", "r²SCAN"]}, "in_HSE06": {"both_charges_can_be_the_lowest": false, "mass_weighted_distortion_angstrom_root_u": 4.8, "that without the shift of the whole GaN against the rest": 4.1, "note": "The two charges differ in their bonds, so the distortion and any relaxation energy include that rebonding, which may have a barrier.", "from the edges of GaN, eV": {"under_conduction": 2.3}, "from the edges of amorphous HfO₂, eV": {"over_valence": 1.58, "under_conduction": 3.98}, "at the fixed atoms of charge +3": {"vertical_level_eV": 2.25, "relaxation_energy_eV": 1.35}, "at the fixed atoms of charge +2": {"vertical_level_eV": 0.15, "relaxation_energy_eV": 0.76}}}, {"charges": "+2/+1", "eV": {"HSE06": 1.37, "HISS": 1.65, "TASK": 1.1}, "against GaN": {"in the gap": ["HSE06", "HISS", "TASK", "r²SCAN"]}, "in_HSE06": {"both_charges_can_be_the_lowest": true, "from the edges of GaN, eV": {"over_valence": 1.37, "under_conduction": 1.84}, "from the edges of amorphous HfO₂, eV": {"over_valence": 2.04, "under_conduction": 3.52}, "at the fixed atoms of charge +2": {"vertical_level_eV": 2.46, "relaxation_energy_eV": 1.09}, "at the fixed atoms of charge +1": {"relaxation_energy_eV": 1.01}}}, {"charges": "+1/0", "eV": {"HSE06": 1.83, "HISS": 2.08, "TASK": 1.5}, "against GaN": {"in the gap": ["HSE06", "HISS", "TASK", "r²SCAN"]}, "in_HSE06": {"both_charges_can_be_the_lowest": true, "mass_weighted_distortion_angstrom_root_u": 4.8, "that without the shift of the whole GaN against the rest": 4.1, "note": "The two charges differ in their bonds, so the distortion and any relaxation energy include that rebonding, which may have a barrier.", "from the edges of GaN, eV": {"over_valence": 1.83, "under_conduction": 1.38}, "from the edges of amorphous HfO₂, eV": {"over_valence": 2.5, "under_conduction": 3.06}, "at the fixed atoms of charge +1": {"vertical_level_eV": 3.05, "relaxation_energy_eV": 1.22}, "at the fixed atoms of charge 0": {"vertical_level_eV": 0.79, "relaxation_energy_eV": 1.04}}}, {"charges": "0/−1", "eV": {"HSE06": 2.36, "HISS": 2.76, "TASK": 1.92}, "against GaN": {"in the gap": ["HSE06", "HISS", "TASK", "r²SCAN"]}, "in_HSE06": {"both_charges_can_be_the_lowest": true, "from the edges of GaN, eV": {"over_valence": 2.36, "under_conduction": 0.85}, "from the edges of amorphous HfO₂, eV": {"over_valence": 3.03, "under_conduction": 2.52}, "at the fixed atoms of charge 0": {"vertical_level_eV": 3.61, "relaxation_energy_eV": 1.25}, "at the fixed atoms of charge −1": {"vertical_level_eV": 1.0, "relaxation_energy_eV": 1.36}}}, {"charges": "0/−3", "eV": {"HSE06": 2.47, "HISS": 2.93, "TASK": 1.88}, "against GaN": {"in the gap": ["HSE06", "HISS", "TASK", "r²SCAN"]}}, {"charges": "−1/−2", "eV": {"HSE06": 3.51, "HISS": 4.07, "TASK": 2.7}, "against GaN": {"over the conduction edge": ["HSE06", "HISS", "r²SCAN"], "in the gap": ["TASK"]}, "in_HSE06": {"both_charges_can_be_the_lowest": false, "note": "The two charges differ in their bonds, so the distortion and any relaxation energy include that rebonding, which may have a barrier.", "from the edges of GaN, eV": {"over_valence": 3.51, "under_conduction": -0.3}, "from the edges of amorphous HfO₂, eV": {"over_valence": 4.18, "under_conduction": 1.37}, "at the fixed atoms of charge −2": {"relaxation_energy_eV": 3.17}}}, {"charges": "−1/−3", "eV": {"HSE06": 2.52, "HISS": 3.02, "TASK": 1.86}, "against GaN": {"in the gap": ["HSE06", "HISS", "TASK", "r²SCAN"]}, "in_HSE06": {"both_charges_can_be_the_lowest": true, "note": "The two charges differ in their bonds, so the distortion and any relaxation energy include that rebonding, which may have a barrier.", "from the edges of GaN, eV": {"over_valence": 2.52, "under_conduction": 0.69}, "from the edges of amorphous HfO₂, eV": {"over_valence": 3.19, "under_conduction": 2.36}}}, {"charges": "−2/−3", "eV": {"HSE06": 1.53, "HISS": 1.96, "TASK": 1.02}, "against GaN": {"in the gap": ["HSE06", "HISS", "TASK", "r²SCAN"]}, "in_HSE06": {"both_charges_can_be_the_lowest": false, "from the edges of GaN, eV": {"over_valence": 1.53, "under_conduction": 1.68}, "from the edges of amorphous HfO₂, eV": {"over_valence": 2.2, "under_conduction": 3.35}, "at the fixed atoms of charge −2": {"vertical_level_eV": 2.46, "relaxation_energy_eV": 0.93}, "at the fixed atoms of charge −3": {"vertical_level_eV": 1.0, "relaxation_energy_eV": 0.54}}}], "U = E(q+1) + E(q−1) − 2E(q), in eV, by q": {"+3": {"HSE06": -0.49, "HISS": -0.63, "TASK": 0.37}, "+2": {"HSE06": 0.46, "HISS": 0.51, "TASK": 0.59}, "+1": {"HSE06": 0.46, "HISS": 0.44, "TASK": 0.4}, "0": {"HSE06": 0.53, "HISS": 0.68, "TASK": 0.42}, "−1": {"HSE06": 1.15, "HISS": 1.31, "TASK": 0.78}, "−2": {"HSE06": -1.98, "HISS": -2.11, "TASK": -1.68}}, "charge_states": [{"charge": "+4", "formation_energy_eV": {"HISS": -3.26}, "in_HSE06": {"net_spin_moment_mu_B": 1, "atoms": [{"atom": "N13", "bonds_angstrom": {"N3": 1.373, "N33": 1.402, "N4": 1.412}, "bond_angles_degrees": [114.4, 120.4, 123.4], "iao_charge": 0.28, "iao_charge_in_the_clean_stack": -0.91}, {"atom": "N3", "bonds_angstrom": {"N13": 1.373, "Ga29": 2.055, "Ga28": 2.08}, "bond_angles_degrees": [103.0, 106.4, 122.6], "iao_charge": -0.59, "iao_charge_in_the_clean_stack": -0.89}, {"atom": "N33", "bonds_angstrom": {"N13": 1.402, "Ga49": 2.014, "Ga58": 2.026, "Ga48": 2.112}, "bond_angles_degrees": [104.3, 105.9, 107.2, 107.7, 108.4, 122.5], "iao_charge": -0.54, "iao_charge_in_the_clean_stack": -0.86}, {"atom": "N4", "bonds_angstrom": {"N13": 1.412, "Ga22": 2.069, "Ga19": 2.115, "Hf255": 2.198}, "bond_angles_degrees": [100.3, 102.4, 103.1, 109.3, 118.1, 124.4], "iao_charge": -0.59, "iao_charge_in_the_clean_stack": -0.88}, {"atom": "N1", "bonds_angstrom": {"Ga17": 1.899, "Ga28": 1.958, "Ga16": 1.981, "Hf250": 2.435}, "bond_angles_degrees": [83.7, 104.1, 104.6, 106.4, 112.7, 138.0], "iao_charge": -0.89, "iao_charge_in_the_clean_stack": -0.92}, {"atom": "Hf213", "bonds_angstrom": {"O206": 1.855, "O231": 2.093, "N5": 2.148, "O242": 2.282}, "iao_charge": 1.52, "iao_charge_in_the_clean_stack": 1.58}, {"atom": "Ga17", "bonds_angstrom": {"N32": 1.882, "N1": 1.899, "N2": 1.94, "O254": 1.96}, "bond_angles_degrees": [97.8, 101.7, 110.1, 112.9, 113.2, 119.6], "iao_charge": 0.85, "iao_charge_in_the_clean_stack": 0.8}, {"atom": "Ga21", "bonds_angstrom": {"N8": 1.905, "N7": 1.906, "N36": 1.98, "O254": 2.024}, "bond_angles_degrees": [101.4, 103.8, 111.9, 112.7, 113.5, 113.9], "iao_charge": 0.85, "iao_charge_in_the_clean_stack": 0.78}], "distances_across_the_defect_angstrom": {"N13–N3": 1.37, "N13–N33": 1.4, "N13–N4": 1.41, "N3–N4": 2.34, "N33–N4": 2.44, "N3–N33": 2.44}, "new_bonds_angstrom": {"N1–Hf250": 2.44, "N3–N13": 1.37, "N3–Ga28": 2.08, "N3–Ga29": 2.05, "N4–N13": 1.41, "N13–N33": 1.4, "Ga17–O254": 1.96, "Ga21–O254": 2.02, "Hf177–O182": 2.4, "Hf192–O211": 2.06, "O199–Hf261": 2.16, "Hf214–O237": 2.13, "Hf215–O248": 2.13}, "broken_bonds_angstrom": {"N1–Hf213": 3.33, "N3–Ga17": 3.69, "N3–Ga21": 4.48, "N3–Hf250": 3.81, "N13–Ga28": 3.05, "N13–Ga29": 2.78, "N13–Hf230": 4.87, "O171–Hf192": 3.76, "Hf174–O240": 3.11, "Hf177–O207": 3.63, "Hf185–O199": 3.38, "Hf192–O207": 3.48, "O206–Hf226": 3.53, "O211–Hf222": 3.05, "Hf214–O254": 4.61, "Hf215–O254": 4.16, "O216–Hf255": 3.58}, "largest_move_of_a_host_atom_angstrom": {"within 5 Å": 2.73, "beyond": 1.25}, "hirshfeld_spins": {"N13": 0.41, "N3": 0.14, "N33": 0.09, "N4": 0.07}, "hyperfine_couplings_MHz": [{"atom": "Ga29", "isotope": "Ga-69", "isotropic": 211.8, "principal_values": [193.8, 194.3, 247.3]}, {"atom": "Ga19", "isotope": "Ga-69", "isotropic": 111.2, "principal_values": [100.5, 101.7, 131.5]}, {"atom": "N13", "isotope": "N-14", "isotropic": 53.2, "principal_values": [21.6, 21.8, 116.3]}, {"atom": "N3", "isotope": "N-14", "isotropic": 7.4, "principal_values": [-0.4, 0.5, 22.2]}], "localised_orbitals": [{"eV": 0.1, "spin": "up", "filling": 1.0, "share_on_the_near_atoms": 0.75, "largest_shares": {"N13": 0.25, "N3": 0.15, "N33": 0.11, "N4": 0.1}}, {"eV": 2.17, "spin": "down", "filling": 0.0, "share_on_the_near_atoms": 0.81, "largest_shares": {"N13": 0.34, "N3": 0.12, "N33": 0.08, "N4": 0.07}}], "included_correction_for_periodic_images_eV": 0.78, "near_atoms_angstrom": {"N13": [-0.11, 0.58, 0.49], "N3": [-1.11, -0.03, -0.22], "N4": [0.48, 1.69, -0.15], "N33": [0.1, 0.37, 1.86], "O254": [1.65, -1.29, -0.88], "Hf255": [0.88, 0.91, -2.17], "Ga28": [-1.72, -1.98, 0.14], "Ga29": [-2.81, 1.07, 0.12], "Ga17": [1.19, -2.89, 0.15], "Ga58": [-1.65, -0.25, 2.69], "Ga48": [1.53, -1.01, 2.59], "N1": [-0.48, -3.27, -0.66], "Ga21": [3.34, -0.56, -0.06], "Ga22": [2.34, 2.47, 0.32], "Ga19": [-0.8, 3.37, 0.03], "Ga49": [0.57, 2.14, 2.7], "N32": [1.09, -2.79, 2.03], "Hf250": [-2.4, -2.66], "N36": [3.25, -0.52, 1.91], "N8": [3.62, 1.28, -0.46], "N2": [2.53, -4.16, -0.46], "N7": [4.71, -1.71, -0.74], "Ga16": [-1.07, -5.02, 0.05], "N5": [-0.27, 5.12, -0.66], "O231": [1.33, -4.24, -2.95], "O206": [0.96, 4.57, -3.25], "O189": [-1.82, 4.28, -3.31], "Hf213": [-0.46, 5.64, -2.74], "O242": [-1.71, -4.77, -3.84]}}}, {"charge": "+3", "formation_energy_eV": {"HISS": -1.49}, "in_HSE06": {"net_spin_moment_mu_B": 0, "atoms": [{"atom": "N13", "bonds_angstrom": {"N3": 1.101, "Hf255": 2.352}, "bond_angles_degrees": [162.2], "iao_charge": 0.09, "iao_charge_in_the_clean_stack": -0.91}, {"atom": "N3", "bonds_angstrom": {"N13": 1.101, "Ga28": 2.33}, "bond_angles_degrees": [126.2], "iao_charge": 0.04, "iao_charge_in_the_clean_stack": -0.89}, {"atom": "N33", "bonds_angstrom": {"Ga58": 1.858, "Ga48": 1.874, "Ga49": 1.879}, "bond_angles_degrees": [110.6, 111.8, 112.4], "iao_charge": -0.91, "iao_charge_in_the_clean_stack": -0.86}, {"atom": "N4", "bonds_angstrom": {"Ga19": 1.874, "Ga22": 1.881, "Hf255": 1.989}, "bond_angles_degrees": [106.6, 112.8, 132.9], "iao_charge": -0.86, "iao_charge_in_the_clean_stack": -0.88}, {"atom": "N1", "bonds_angstrom": {"Ga28": 1.884, "Ga17": 1.91, "Ga16": 1.98, "Hf250": 2.671}, "bond_angles_degrees": [79.8, 94.9, 105.6, 110.5, 117.8, 143.1], "iao_charge": -0.91, "iao_charge_in_the_clean_stack": -0.92}, {"atom": "Hf213", "bonds_angstrom": {"O206": 1.857, "O189": 2.017, "O231": 2.127, "N5": 2.144, "O242": 2.251}, "iao_charge": 1.53, "iao_charge_in_the_clean_stack": 1.58}, {"atom": "Ga17", "bonds_angstrom": {"N32": 1.879, "N1": 1.91, "O254": 1.928, "N2": 1.936}, "bond_angles_degrees": [97.5, 100.0, 110.3, 112.6, 114.2, 120.5], "iao_charge": 0.87, "iao_charge_in_the_clean_stack": 0.8}, {"atom": "Ga21", "bonds_angstrom": {"N7": 1.929, "N8": 1.94, "N36": 1.981, "O254": 2.002}, "bond_angles_degrees": [100.7, 104.9, 111.0, 112.1, 112.9, 115.3], "iao_charge": 0.86, "iao_charge_in_the_clean_stack": 0.78}], "distances_across_the_defect_angstrom": {"N13–N3": 1.1, "N13–N4": 2.44, "N3–N33": 2.71, "N3–N4": 3.05, "N13–N33": 3.17, "N33–N4": 3.33}, "new_bonds_angstrom": {"N1–Hf250": 2.67, "N3–N13": 1.1, "N3–Ga28": 2.33, "N13–Hf255": 2.35, "Ga17–O254": 1.93, "Ga21–O254": 2.0, "Hf177–O182": 2.44, "Hf192–O211": 2.07, "O199–Hf261": 2.17, "Hf214–O237": 2.12, "Hf215–O248": 2.12}, "broken_bonds_angstrom": {"N1–Hf213": 3.11, "N3–Ga17": 3.62, "N3–Ga21": 4.51, "N3–Hf250": 3.66, "N13–Ga28": 3.11, "N13–Ga29": 3.15, "N13–Hf230": 3.41, "O171–Hf192": 3.73, "Hf174–O240": 3.14, "Hf177–O207": 3.39, "Hf185–O199": 3.35, "Hf192–O207": 3.33, "O206–Hf226": 3.38, "O211–Hf222": 3.07, "Hf214–O254": 4.71, "Hf215–O254": 4.27, "O216–Hf255": 3.43, "O254–Hf255": 3.16}, "largest_move_of_a_host_atom_angstrom": {"within 5 Å": 2.74, "beyond": 1.08}, "localised_orbitals": [{"eV": -0.59, "spin": "both", "filling": 1.0, "share_on_the_near_atoms": 0.58, "largest_shares": {"N4": 0.39, "N33": 0.06}}, {"eV": -0.01, "spin": "both", "filling": 1.0, "share_on_the_near_atoms": 0.7, "largest_shares": {"N33": 0.55}}, {"eV": 1.93, "spin": "both", "filling": 0.0, "share_on_the_near_atoms": 0.84, "largest_shares": {"N13": 0.34, "N3": 0.27, "Ga29": 0.06}}, {"eV": 2.73, "spin": "both", "filling": 0.0, "share_on_the_near_atoms": 0.83, "largest_shares": {"N13": 0.33, "N3": 0.3, "N4": 0.06}}], "included_correction_for_periodic_images_eV": 0.37, "near_atoms_angstrom": {"N13": [-0.51, 0.01, -1.02], "N3": [-1.22, -0.23], "N33": [0.12, 0.17, 2.09], "N4": [0.62, 2.12, -0.57], "O254": [1.66, -1.48, -0.86], "Hf255": [1.01, 1.25, -2.31], "Ga58": [-1.57, -0.32, 2.68], "Ga28": [-1.94, -2.46, 0.23], "Ga48": [1.45, -1.05, 2.62], "Ga17": [1.13, -3.0, 0.2], "Ga49": [0.53, 1.92, 2.62], "Ga21": [3.28, -0.06], "Ga19": [-0.72, 3.29, 0.0], "Ga29": [-3.13, 1.25, 0.24], "Ga22": [2.29, 2.47, 0.24], "N1": [-0.55, -3.41], "Hf250": [0.7, -2.24, -2.66], "N32": [1.07, -2.89, 2.08], "N36": [3.22, -0.6, 1.92], "N8": [3.56, 1.24, -0.57], "N2": [2.49, -4.23, -0.43], "N7": [4.66, -1.79, -0.71], "N5": [-0.27, 5.1, -0.67], "O231": [1.37, -4.08, -2.94], "Ga16": [-1.08, -5.17, 0.12], "O189": [-1.82, 4.41, -3.24], "O206": [0.91, 4.8, -3.42], "O242": [-1.69, -4.66, -3.83], "Hf213": [-0.03, -5.66, -2.69]}}}, {"charge": "+2", "in_HSE06": {"net_spin_moment_mu_B": 1, "atoms": [{"atom": "N13", "bonds_angstrom": {"N3": 1.163, "Hf255": 2.312, "Hf250": 2.852}, "bond_angles_degrees": [83.5, 119.2, 156.4], "iao_charge": -0.07, "iao_charge_in_the_clean_stack": -0.91}, {"atom": "N3", "bonds_angstrom": {"N13": 1.163, "Ga28": 2.122, "Ga29": 2.132}, "bond_angles_degrees": [115.7, 121.7, 122.2], "iao_charge": -0.15, "iao_charge_in_the_clean_stack": -0.89}, {"atom": "N33", "bonds_angstrom": {"Ga58": 1.854, "Ga48": 1.864, "Ga49": 1.871}, "bond_angles_degrees": [110.8, 112.5, 112.9], "iao_charge": -0.92, "iao_charge_in_the_clean_stack": -0.86}, {"atom": "N4", "bonds_angstrom": {"Ga22": 1.868, "Ga19": 1.87, "Hf255": 1.972}, "bond_angles_degrees": [109.4, 114.2, 128.5], "iao_charge": -0.86, "iao_charge_in_the_clean_stack": -0.88}, {"atom": "N1", "bonds_angstrom": {"Ga28": 1.908, "Ga17": 1.914, "Ga16": 1.987, "Hf250": 2.55}, "bond_angles_degrees": [81.4, 97.5, 104.7, 109.3, 113.7, 144.5], "iao_charge": -0.91, "iao_charge_in_the_clean_stack": -0.92}, {"atom": "Hf213", "bonds_angstrom": {"O206": 1.858, "O189": 2.024, "O231": 2.129, "N5": 2.144, "O242": 2.246}, "iao_charge": 1.53, "iao_charge_in_the_clean_stack": 1.58}, {"atom": "Ga17", "bonds_angstrom": {"N32": 1.878, "N1": 1.914, "O254": 1.916, "N2": 1.939}, "bond_angles_degrees": [97.5, 99.4, 110.1, 112.5, 114.9, 120.5], "iao_charge": 0.87, "iao_charge_in_the_clean_stack": 0.8}, {"atom": "Ga21", "bonds_angstrom": {"N7": 1.932, "N8": 1.935, "O254": 1.98, "N36": 1.983}, "bond_angles_degrees": [100.3, 104.4, 111.1, 112.0, 112.6, 116.6], "iao_charge": 0.86, "iao_charge_in_the_clean_stack": 0.78}], "distances_across_the_defect_angstrom": {"N13–N3": 1.16, "N13–N4": 2.66, "N3–N33": 3.11, "N3–N4": 3.27, "N33–N4": 3.3, "N13–N33": 3.45}, "new_bonds_angstrom": {"N1–Hf250": 2.55, "N3–N13": 1.16, "N3–Ga28": 2.12, "N3–Ga29": 2.13, "N13–Hf250": 2.85, "N13–Hf255": 2.31, "Ga17–O254": 1.92, "Ga21–O254": 1.98, "Hf177–O182": 2.43, "Hf192–O211": 2.08, "O199–Hf261": 2.17, "Hf214–O237": 2.11, "Hf215–O248": 2.14}, "broken_bonds_angstrom": {"N1–Hf213": 3.1, "N3–Ga17": 3.84, "N3–Ga21": 4.86, "N3–Hf250": 3.57, "N13–Ga28": 2.91, "N13–Ga29": 2.92, "N13–Hf230": 3.16, "O171–Hf192": 3.73, "Hf174–O240": 3.07, "Hf177–O207": 3.38, "Hf185–O199": 3.34, "Hf192–O207": 3.33, "O206–Hf226": 3.29, "O211–Hf222": 3.05, "Hf214–O254": 4.69, "Hf215–O254": 4.22, "O216–Hf255": 3.47, "O254–Hf255": 3.16}, "largest_move_of_a_host_atom_angstrom": {"within 5 Å": 3.01, "beyond": 1.11}, "hirshfeld_spins": {"N13": 0.45, "N3": 0.22}, "hyperfine_couplings_MHz": [{"atom": "Ga29", "isotope": "Ga-69", "isotropic": 156.3, "principal_values": [130.0, 131.5, 207.4]}, {"atom": "Ga28", "isotope": "Ga-69", "isotropic": 98.7, "principal_values": [74.6, 75.8, 145.8]}, {"atom": "N13", "isotope": "N-14", "isotropic": 15.3, "principal_values": [-14.3, -11.0, 71.3]}, {"atom": "N3", "isotope": "N-14", "isotropic": -2.4, "principal_values": [-17.4, -13.2, 23.5]}], "localised_orbitals": [{"eV": -0.42, "spin": "down", "filling": 1.0, "share_on_the_near_atoms": 0.62, "largest_shares": {"N4": 0.42, "N33": 0.07}}, {"eV": -0.07, "spin": "up", "filling": 1.0, "largest_shares": {"N13": 0.27, "N3": 0.2, "N4": 0.1}}, {"eV": 0.28, "spin": "down", "filling": 1.0, "largest_shares": {"N33": 0.56}}, {"spin": "up", "filling": 1.0, "largest_shares": {"N33": 0.55}}, {"eV": 2.21, "spin": "down", "filling": 0.0, "share_on_the_near_atoms": 0.82, "largest_shares": {"N13": 0.38, "N3": 0.19, "Ga29": 0.06}}, {"eV": 2.61, "spin": "up", "filling": 0.0, "share_on_the_near_atoms": 0.85, "largest_shares": {"N13": 0.39, "N3": 0.32}}, {"eV": 2.87, "spin": "down", "filling": 0.0, "share_on_the_near_atoms": 0.83, "largest_shares": {"N13": 0.39, "N3": 0.3}}], "included_correction_for_periodic_images_eV": 0.16, "near_atoms_angstrom": {"N13": [-0.7, -0.08, -1.24], "N3": [-1.54, -0.33, -0.47], "N33": [0.15, 0.17, 2.1], "N4": [0.64, 2.11, -0.52], "O254": [1.69, -1.48, -0.83], "Hf255": [0.91, 1.23, -2.27], "Ga28": [-1.89, -2.32, 0.18], "Ga58": [-1.54, -0.31, 2.66], "Ga29": [-2.96, 1.12, 0.17], "Ga48": [1.47, -1.04, 2.62], "Ga17": [1.15, -2.99, 0.21], "Ga49": [0.55, 1.93, 2.61], "Ga21": [3.3, -0.06], "Ga19": [-0.71, 3.29, -0.01], "Ga22": [2.31, 2.46, 0.25], "Hf250": [0.64, -2.21, -2.59], "N1": [-0.52, -3.37, -0.63], "N32": [1.09, -2.89, 2.08], "N36": [3.25, -0.6, 1.93], "N8": [3.6, 1.24, -0.54], "N2": [2.51, -4.23, -0.42], "N7": [4.68, -1.79, -0.71], "O231": [1.34, -4.04, -2.91], "N5": [-0.26, 5.11, -0.68], "Ga16": [-1.07, -5.13, 0.1], "O189": [-1.84, 4.43, -3.25], "O206": [0.9, 4.86, -3.46], "Hf213": [-0.04, -5.64, -2.69], "O242": [-1.71, -4.66, -3.83]}}}, {"charge": "+1", "formation_energy_eV": {"HSE06": 1.66, "HISS": 1.3}, "in_HSE06": {"net_spin_moment_mu_B": 0, "atoms": [{"atom": "N13", "bonds_angstrom": {"N3": 1.23, "Ga28": 1.994, "Ga29": 2.036, "Hf230": 2.816}, "bond_angles_degrees": [78.9, 87.9, 99.4, 115.2, 117.2, 127.5], "iao_charge": -0.26, "iao_charge_in_the_clean_stack": -0.91}, {"atom": "N3", "bonds_angstrom": {"N13": 1.23, "Hf255": 2.266, "Hf250": 2.4}, "bond_angles_degrees": [91.2, 125.5, 142.1], "iao_charge": -0.28, "iao_charge_in_the_clean_stack": -0.89}, {"atom": "N33", "bonds_angstrom": {"Ga58": 1.853, "Ga48": 1.859, "Ga49": 1.867}, "bond_angles_degrees": [111.2, 113.1, 113.5], "iao_charge": -0.92, "iao_charge_in_the_clean_stack": -0.86}, {"atom": "N4", "bonds_angstrom": {"Ga22": 1.861, "Ga19": 1.866, "Hf255": 1.96}, "bond_angles_degrees": [111.8, 115.3, 125.5], "iao_charge": -0.87, "iao_charge_in_the_clean_stack": -0.88}, {"atom": "N1", "bonds_angstrom": {"Ga17": 1.918, "Ga28": 1.924, "Ga16": 1.982, "Hf250": 2.437}, "bond_angles_degrees": [81.7, 99.6, 104.2, 108.5, 110.0, 147.4], "iao_charge": -0.91, "iao_charge_in_the_clean_stack": -0.92}, {"atom": "Hf213", "bonds_angstrom": {"O206": 1.863, "O189": 2.041, "O231": 2.139, "N5": 2.161, "O242": 2.215}, "iao_charge": 1.54, "iao_charge_in_the_clean_stack": 1.58}, {"atom": "Ga17", "bonds_angstrom": {"N32": 1.871, "O254": 1.917, "N1": 1.918, "N2": 1.936}, "bond_angles_degrees": [97.1, 99.8, 110.2, 113.8, 115.1, 118.8], "iao_charge": 0.87, "iao_charge_in_the_clean_stack": 0.8}, {"atom": "Ga21", "bonds_angstrom": {"N8": 1.928, "N7": 1.93, "O254": 1.948, "N36": 1.978}, "bond_angles_degrees": [100.2, 105.0, 110.1, 111.8, 112.7, 117.2], "iao_charge": 0.86, "iao_charge_in_the_clean_stack": 0.78}], "distances_across_the_defect_angstrom": {"N13–N3": 1.23, "N3–N4": 2.88, "N13–N33": 3.23, "N33–N4": 3.3, "N13–N4": 3.36, "N3–N33": 3.62}, "new_bonds_angstrom": {"N1–Hf250": 2.44, "N3–N13": 1.23, "N3–Hf255": 2.27, "Ga17–O254": 1.92, "Ga21–O254": 1.95, "Hf177–O182": 2.44, "Hf192–O211": 2.09, "O199–Hf261": 2.16, "Hf214–O237": 2.11, "Hf215–O248": 2.15}, "broken_bonds_angstrom": {"N1–Hf213": 3.09, "N3–Ga17": 3.64, "N3–Ga21": 4.2, "O171–Hf192": 3.72, "Hf174–O240": 3.05, "Hf177–O207": 3.37, "Hf185–O199": 3.34, "Hf192–O207": 3.29, "O206–Hf226": 3.11, "O211–Hf222": 3.04, "Hf214–O254": 4.76, "Hf215–O254": 4.23, "O216–Hf255": 3.51, "O254–Hf255": 3.2}, "largest_move_of_a_host_atom_angstrom": {"within 5 Å": 2.76, "beyond": 1.13}, "localised_orbitals": [{"eV": -0.3, "spin": "both", "filling": 1.0, "share_on_the_near_atoms": 0.56, "largest_shares": {"N4": 0.36, "N33": 0.06}}, {"eV": 0.39, "spin": "both", "filling": 1.0, "share_on_the_near_atoms": 0.75, "largest_shares": {"N33": 0.37, "N3": 0.15, "N13": 0.09}}, {"eV": 0.51, "spin": "both", "filling": 1.0, "share_on_the_near_atoms": 0.79, "largest_shares": {"N3": 0.22, "N33": 0.2, "N4": 0.09}}, {"eV": 2.78, "spin": "both", "filling": 0.0, "share_on_the_near_atoms": 0.83, "largest_shares": {"N3": 0.39}}], "included_correction_for_periodic_images_eV": 0.02, "near_atoms_angstrom": {"N3": [-0.64, -1.38], "N13": [-1.54, -0.41, -0.56], "N33": [0.17, 0.17, 2.12], "N4": [0.66, 2.13, -0.5], "O254": [1.74, -1.46, -0.75], "Hf255": [0.82, 1.22, -2.23], "Ga28": [-1.88, -2.24, 0.17], "Ga29": [-2.82, 1.03, 0.1], "Ga58": [-1.53, -0.31, 2.66], "Ga48": [1.49, -1.04, 2.63], "Ga17": [1.17, -3.0, 0.25], "Hf250": [0.56, -2.1, -2.41], "Ga49": [0.56, 1.93, 2.6], "Ga21": [3.33, -0.6, -0.03], "Ga19": [-0.7, 3.32, -0.02], "Ga22": [2.32, 2.47, 0.26], "N1": [-0.51, -3.34], "N32": [1.1, -2.89, 2.11], "N36": [3.27, -0.6, 1.95], "N8": [3.63, 1.24, -0.52], "Hf230": [-3.13, -1.52, -2.6], "N2": [2.52, -4.22, -0.41], "O231": [1.29, -3.92, -2.88], "N7": [4.7, -1.78, -0.7], "N5": [-0.25, 5.14, -0.7], "Ga16": [-1.07, -5.11, 0.1], "O189": [-1.85, 4.45, -3.22], "Hf213": [-0.07, -5.57, -2.71], "O206": [0.87, 5.01, -3.59], "O242": [-1.74, -4.68, -3.85]}}}, {"charge": "0", "formation_energy_eV": {"HSE06": 3.49, "HISS": 3.39}, "in_HSE06": {"net_spin_moment_mu_B": 1, "atoms": [{"atom": "N13", "bonds_angstrom": {"N3": 1.333, "Ga28": 1.953, "Ga29": 1.979, "Hf230": 2.369}, "bond_angles_degrees": [86.9, 96.4, 106.5, 114.4, 118.4, 123.0], "iao_charge": -0.48, "iao_charge_in_the_clean_stack": -0.91}, {"atom": "N3", "bonds_angstrom": {"N13": 1.333, "Hf255": 2.129, "Hf250": 2.322}, "bond_angles_degrees": [93.7, 119.9, 146.0], "iao_charge": -0.44, "iao_charge_in_the_clean_stack": -0.89}, {"atom": "N33", "bonds_angstrom": {"Ga58": 1.85, "Ga48": 1.853, "Ga49": 1.861}, "bond_angles_degrees": [111.7, 114.1, 114.2], "iao_charge": -0.92, "iao_charge_in_the_clean_stack": -0.86}, {"atom": "N4", "bonds_angstrom": {"Ga22": 1.85, "Ga19": 1.856, "Hf255": 1.957}, "bond_angles_degrees": [112.9, 117.5, 124.0], "iao_charge": -0.88, "iao_charge_in_the_clean_stack": -0.88}, {"atom": "N1", "bonds_angstrom": {"Ga17": 1.907, "Ga28": 1.93, "Ga16": 1.966, "Hf250": 2.493}, "bond_angles_degrees": [81.5, 101.1, 104.8, 104.9, 110.5, 149.2], "iao_charge": -0.92, "iao_charge_in_the_clean_stack": -0.92}, {"atom": "Hf213", "bonds_angstrom": {"O206": 1.864, "O189": 2.042, "O231": 2.149, "N5": 2.17, "O242": 2.217}, "iao_charge": 1.54, "iao_charge_in_the_clean_stack": 1.58}, {"atom": "Ga17", "bonds_angstrom": {"N32": 1.879, "N1": 1.907, "O254": 1.907, "N2": 1.935}, "bond_angles_degrees": [97.0, 100.8, 110.5, 113.5, 114.8, 118.4], "iao_charge": 0.87, "iao_charge_in_the_clean_stack": 0.8}, {"atom": "Ga21", "bonds_angstrom": {"N7": 1.93, "N8": 1.931, "O254": 1.939, "N36": 1.989}, "bond_angles_degrees": [100.0, 104.2, 110.1, 111.1, 114.0, 117.7], "iao_charge": 0.87, "iao_charge_in_the_clean_stack": 0.78}], "distances_across_the_defect_angstrom": {"N13–N3": 1.33, "N3–N4": 2.93, "N33–N4": 3.32, "N13–N33": 3.54, "N13–N4": 3.58, "N3–N33": 3.77}, "new_bonds_angstrom": {"N1–Hf250": 2.49, "N3–N13": 1.33, "N3–Hf255": 2.13, "Ga17–O254": 1.91, "Ga21–O254": 1.94, "Hf177–O182": 2.44, "Hf192–O211": 2.1, "O199–Hf261": 2.17, "Hf214–O237": 2.09, "Hf215–O248": 2.14}, "broken_bonds_angstrom": {"N1–Hf213": 3.04, "N3–Ga17": 3.75, "N3–Ga21": 4.26, "N7–Hf215": 2.91, "O171–Hf192": 3.7, "Hf174–O240": 2.94, "Hf177–O207": 3.35, "Hf185–O199": 3.33, "Hf192–O207": 3.3, "O206–Hf226": 3.17, "O211–Hf222": 3.05, "Hf214–O254": 4.77, "Hf215–O254": 4.29, "O216–Hf255": 3.58, "O254–Hf255": 3.21}, "largest_move_of_a_host_atom_angstrom": {"within 5 Å": 2.77, "beyond": 1.09}, "hirshfeld_spins": {"N3": 0.5, "N13": 0.21}, "hyperfine_couplings_MHz": [{"atom": "N3", "isotope": "N-14", "isotropic": 22.7, "principal_values": [-7.8, -5.5, 81.4]}, {"atom": "Hf230", "isotope": "Hf-177", "isotropic": 41.6, "principal_values": [36.8, 37.9, 50.0]}, {"atom": "N13", "isotope": "N-14", "isotropic": 6.6, "principal_values": [-5.2, -5.0, 30.1]}, {"atom": "O249", "isotope": "O-17", "isotropic": -8.8, "principal_values": [-16.9, -4.9, -4.5]}], "localised_orbitals": [{"eV": 0.65, "spin": "up", "filling": 1.0, "share_on_the_near_atoms": 0.79, "largest_shares": {"N3": 0.25, "N33": 0.22, "N13": 0.15}}, {"eV": 0.72, "spin": "down", "filling": 1.0, "share_on_the_near_atoms": 0.76, "largest_shares": {"N33": 0.49}}, {"eV": 0.87, "spin": "down", "filling": 1.0, "share_on_the_near_atoms": 0.79, "largest_shares": {"N3": 0.31, "N13": 0.15, "N4": 0.09, "N33": 0.08}}, {"eV": 1.01, "spin": "up", "filling": 1.0, "share_on_the_near_atoms": 0.81, "largest_shares": {"N3": 0.26, "N13": 0.19, "N4": 0.14}}, {"eV": 3.44, "spin": "down", "filling": 0.0, "share_on_the_near_atoms": 0.78, "largest_shares": {"N3": 0.41, "N13": 0.18, "Hf255": 0.08}}], "included_correction_for_periodic_images_eV": -0.02, "near_atoms_angstrom": {"N3": [-0.65, -0.27, -1.52], "N13": [-1.72, -0.5, -0.77], "N33": [0.19, 0.15, 2.13], "N4": [0.67, 2.14, -0.49], "O254": [1.75, -1.51, -0.75], "Hf255": [0.76, 1.19, -2.19], "Ga28": [-1.88, -2.23], "Ga29": [-2.8, 0.95, 0.04], "Ga58": [-1.52, -0.33, 2.64], "Ga48": [1.5, -1.06, 2.63], "Hf250": [0.55, -2.05, -2.42], "Ga17": [1.17, -3.03, 0.24], "Ga49": [0.57, 1.92, 2.59], "Ga19": [-0.71, 3.31, -0.02], "Ga22": [2.33, 2.45, 0.26], "Ga21": [3.33, -0.63, -0.04], "N1": [-0.51, -3.38, -0.6], "N32": [1.11, -2.91, 2.11], "N36": [3.28, -0.62, 1.95], "N8": [3.63, 1.21, -0.52], "Hf230": [-3.05, -1.44, -2.5], "N2": [2.52, -4.26, -0.41], "O231": [1.31, -3.89, -2.9], "N7": [4.69, -1.84, -0.69], "N5": [-0.26, 5.13, -0.69], "Ga16": [-1.07, -5.12, 0.11], "O189": [-1.86, 4.49, -3.19], "Hf213": [-0.06, -5.53, -2.69], "O206": [0.87, 5.01, -3.54], "O242": [-1.72, -4.69, -3.9]}}}, {"charge": "−1", "formation_energy_eV": {"HSE06": 5.85, "HISS": 6.15}, "in_HSE06": {"net_spin_moment_mu_B": 0, "atoms": [{"atom": "N13", "bonds_angstrom": {"N3": 1.443, "Ga29": 1.928, "Ga28": 1.928, "Hf230": 2.167}, "bond_angles_degrees": [79.5, 89.9, 112.1, 115.7, 117.0, 125.9], "iao_charge": -0.56, "iao_charge_in_the_clean_stack": -0.91}, {"atom": "N3", "bonds_angstrom": {"N13": 1.443, "Hf255": 2.106, "Hf250": 2.187}, "bond_angles_degrees": [95.3, 121.5, 132.7], "iao_charge": -0.64, "iao_charge_in_the_clean_stack": -0.89}, {"atom": "N33", "bonds_angstrom": {"Ga58": 1.848, "Ga48": 1.85, "Ga49": 1.857}, "bond_angles_degrees": [112.0, 115.0, 115.0], "iao_charge": -0.92, "iao_charge_in_the_clean_stack": -0.86}, {"atom": "N4", "bonds_angstrom": {"Ga22": 1.854, "Ga19": 1.861, "Hf255": 1.969}, "bond_angles_degrees": [114.6, 115.4, 123.9], "iao_charge": -0.89, "iao_charge_in_the_clean_stack": -0.88}, {"atom": "N1", "bonds_angstrom": {"Ga17": 1.889, "Ga28": 1.933, "Ga16": 1.956, "Hf250": 2.481}, "bond_angles_degrees": [84.0, 102.3, 103.0, 106.9, 111.6, 146.2], "iao_charge": -0.92, "iao_charge_in_the_clean_stack": -0.92}, {"atom": "Hf213", "bonds_angstrom": {"O206": 1.858, "O189": 2.04, "O231": 2.17, "O242": 2.189, "N5": 2.203}, "iao_charge": 1.55, "iao_charge_in_the_clean_stack": 1.58}, {"atom": "Ga17", "bonds_angstrom": {"N1": 1.889, "N32": 1.889, "O254": 1.892, "N2": 1.94}, "bond_angles_degrees": [98.1, 100.8, 110.8, 112.5, 113.2, 120.2], "iao_charge": 0.87, "iao_charge_in_the_clean_stack": 0.8}, {"atom": "Ga21", "bonds_angstrom": {"N8": 1.928, "N7": 1.936, "O254": 1.936, "N36": 2.011}, "bond_angles_degrees": [102.1, 102.6, 110.0, 110.3, 114.1, 117.7], "iao_charge": 0.87, "iao_charge_in_the_clean_stack": 0.78}], "distances_across_the_defect_angstrom": {"N13–N3": 1.44, "N3–N4": 3.13, "N33–N4": 3.32, "N13–N4": 3.56, "N13–N33": 3.59, "N3–N33": 4.11}, "new_bonds_angstrom": {"N1–Hf250": 2.48, "N3–N13": 1.44, "N3–Hf255": 2.11, "Ga17–O254": 1.89, "Ga21–O254": 1.94, "Hf177–O182": 2.44, "Hf192–O211": 2.1, "O199–Hf261": 2.19, "Hf214–O237": 2.07, "Hf215–O248": 2.12}, "broken_bonds_angstrom": {"N1–Hf213": 3.11, "N3–Ga17": 3.88, "N3–Ga21": 4.49, "N7–Hf215": 2.91, "O171–Hf192": 3.68, "Hf174–O240": 2.85, "Hf177–O207": 3.33, "Hf185–O199": 3.3, "Hf192–O207": 3.34, "O206–Hf226": 3.24, "O211–Hf222": 3.05, "Hf214–O254": 4.71, "Hf215–O254": 4.37, "O216–Hf255": 3.61, "O254–Hf255": 3.12}, "largest_move_of_a_host_atom_angstrom": {"within 5 Å": 2.74, "beyond": 1.05}, "localised_orbitals": [{"eV": 0.25, "spin": "both", "filling": 1.0, "share_on_the_near_atoms": 0.69, "largest_shares": {"N4": 0.45, "N33": 0.11}}, {"eV": 0.67, "spin": "both", "filling": 1.0, "share_on_the_near_atoms": 0.71, "largest_shares": {"N3": 0.33, "N13": 0.19, "N10": 0.06}}, {"eV": 0.86, "spin": "both", "filling": 1.0, "share_on_the_near_atoms": 0.76, "largest_shares": {"N33": 0.44, "N4": 0.1, "N3": 0.08}}, {"eV": 1.2, "spin": "both", "filling": 1.0, "share_on_the_near_atoms": 0.75, "largest_shares": {"N13": 0.22, "N33": 0.09, "Hf230": 0.05}}], "included_correction_for_periodic_images_eV": 0.12, "near_atoms_angstrom": {"N3": [-0.81, -1.79], "N13": [-1.8, -0.49, -0.75], "N33": [0.19, 0.16, 2.16], "N4": [0.63, 2.1, -0.49], "O254": [1.73, -1.48, -0.77], "Hf255": [0.67, 1.1, -2.18], "Ga28": [-1.86, -2.18, 0.18], "Ga29": [-2.79, 0.95, 0.07], "Ga58": [-1.52, -0.32, 2.65], "Ga48": [1.51, -1.06, 2.63], "Hf250": [0.4, -2.05, -2.46], "Ga17": [1.2, -2.99, 0.23], "Ga49": [0.57, 1.93, 2.6], "Ga22": [2.3, 2.44, 0.24], "Ga21": [3.33, -0.64, -0.08], "Ga19": [-0.7, 3.32, -0.03], "N1": [-0.49, -3.35, -0.54], "N32": [1.12, -2.9, 2.12], "N36": [3.28, -0.62, 1.93], "N8": [3.63, 1.22, -0.51], "Hf230": [-2.86, -1.37, -2.42], "N2": [2.53, -4.24, -0.42], "O231": [1.33, -3.88, -2.97], "N7": [4.72, -1.83, -0.7], "N5": [-0.25, 5.15, -0.69], "Ga16": [-1.06, -5.1, 0.11], "O189": [-1.89, 4.49, -3.08], "O206": [0.86, 4.96, -3.49], "Hf213": [-0.07, -5.52, -2.73], "O242": [-1.63, -4.84, -4.11]}}}, {"charge": "−2", "formation_energy_eV": {"HSE06": 9.36, "HISS": 10.22}, "in_HSE06": {"net_spin_moment_mu_B": 1, "atoms": [{"atom": "N13", "bonds_angstrom": {"Ga29": 1.964, "Ga28": 1.978, "Hf255": 2.111, "Hf230": 2.309}, "bond_angles_degrees": [87.7, 106.5, 108.5, 112.4, 113.4, 124.8], "iao_charge": -0.91, "iao_charge_in_the_clean_stack": -0.91}, {"atom": "N3", "bonds_angstrom": {"Ga17": 1.954, "Ga21": 2.009, "Hf255": 2.196, "Hf250": 2.291}, "bond_angles_degrees": [85.0, 87.0, 102.6, 112.7, 133.6, 139.7], "iao_charge": -0.91, "iao_charge_in_the_clean_stack": -0.89}, {"atom": "N33", "bonds_angstrom": {"Ga49": 1.873, "Ga58": 1.876, "Ga48": 1.881}, "bond_angles_degrees": [111.2, 111.9, 113.2], "iao_charge": -0.88, "iao_charge_in_the_clean_stack": -0.86}, {"atom": "N4", "bonds_angstrom": {"Ga22": 1.892, "Ga19": 1.924, "Hf255": 2.103}, "bond_angles_degrees": [116.5, 116.7, 125.1], "iao_charge": -0.64, "iao_charge_in_the_clean_stack": -0.88}, {"atom": "N1", "bonds_angstrom": {"Ga17": 1.909, "Ga16": 1.931, "Ga28": 1.949, "Hf250": 2.647}, "bond_angles_degrees": [78.3, 104.9, 105.7, 106.3, 109.5, 143.6], "iao_charge": -0.92, "iao_charge_in_the_clean_stack": -0.92}, {"atom": "Hf213", "bonds_angstrom": {"O206": 1.843, "O189": 2.078, "O231": 2.083, "O242": 2.102, "N5": 2.27}, "iao_charge": 1.51, "iao_charge_in_the_clean_stack": 1.58}, {"atom": "O169", "bonds_angstrom": {"Hf215": 1.943, "Hf230": 1.97}, "bond_angles_degrees": [169.5], "iao_charge": -0.72, "iao_charge_in_the_clean_stack": -0.78}, {"atom": "Hf252", "bonds_angstrom": {"O208": 1.93, "O244": 1.93, "O243": 1.951, "N6": 2.142}, "bond_angles_degrees": [80.3, 91.5, 102.8, 110.3, 113.7, 135.7], "iao_charge": 1.52, "iao_charge_in_the_clean_stack": 1.6}], "distances_across_the_defect_angstrom": {"N33–N4": 2.99, "N13–N3": 3.22, "N3–N4": 3.39, "N13–N4": 3.41, "N3–N33": 3.49, "N13–N33": 3.58}, "new_bonds_angstrom": {"N1–Hf250": 2.65, "N3–Hf255": 2.2, "N13–Hf255": 2.11, "Hf214–O237": 2.3, "Hf226–O254": 2.14}, "broken_bonds_angstrom": {"N1–Hf213": 2.99, "O169–Hf252": 3.15, "Hf177–O195": 2.98, "Hf178–O186": 3.23, "O206–Hf226": 3.96, "O216–Hf255": 3.96, "O220–Hf255": 3.17, "O240–Hf263": 3.63, "O254–Hf255": 3.89}, "largest_move_of_a_host_atom_angstrom": {"within 5 Å": 1.72, "beyond": 1.09}, "hirshfeld_spins": {"N4": 0.67}, "hyperfine_couplings_MHz": [{"atom": "N4", "isotope": "N-14", "isotropic": 28.8, "principal_values": [-7.6, -7.3, 101.3]}, {"atom": "Ga22", "isotope": "Ga-69", "isotropic": -89.8, "principal_values": [-93.6, -89.8, -85.9]}, {"atom": "Ga19", "isotope": "Ga-69", "isotropic": -77.8, "principal_values": [-80.4, -77.9, -75.0]}, {"atom": "N33", "isotope": "N-14", "isotropic": 24.9, "principal_values": [17.8, 17.8, 39.2]}], "localised_orbitals": [{"eV": 0.21, "spin": "up", "filling": 1.0, "share_on_the_near_atoms": 0.65, "largest_shares": {"N33": 0.48}}, {"eV": 0.43, "spin": "down", "filling": 1.0, "largest_shares": {"N33": 0.48}}, {"eV": 2.35, "spin": "down", "filling": 0.0, "share_on_the_near_atoms": 0.87, "largest_shares": {"N4": 0.59, "N33": 0.12}}], "included_correction_for_periodic_images_eV": 0.14, "near_atoms_angstrom": {"Hf255": [0.47, -1.54], "N13": [-1.7, -0.36, -0.91], "N3": [1.41, -1.18, -0.85], "N33": [0.17, 0.24, 2.08], "N4": [2.06, -0.25], "Ga28": [-1.9, -2.12, -0.02], "Ga29": [-2.83, 0.95, 0.03], "Ga17": [1.07, -2.82, 0.15], "Ga58": [-1.54, 2.6], "Ga48": [1.47, -1.01, 2.62], "Ga21": [3.14, -0.53, -0.06], "Ga49": [0.56, 1.99, 2.65], "Ga19": [-0.76, 3.38, 0.04], "Ga22": [2.36, 2.52], "N1": [-0.57, -3.4, -0.64], "Hf250": [0.64, -2.28, -2.71], "Hf230": [-2.98, -1.2, -2.64], "O254": [2.55, -1.86, -3.52], "N5": [-0.27, 5.13, -0.67], "Ga16": [-1.09, -5.1], "O231": [1.32, -4.19, -3.06], "Hf215": [4.63, -0.89, -3.01], "O169": [-4.94, -1.22, -2.83], "O189": [-2.33, 4.67, -2.7], "O206": [0.11, 4.71, -3.82], "Hf213": [-0.25, -5.51, -2.73], "O242": [-1.76, -4.78, -4.0], "O243": [4.74, -2.77, -3.73], "N6": [5.51, -4.77, -0.6], "O244": [4.0, -5.14, -3.38], "Hf252": [5.53, -4.21, -2.67], "O208": [-4.74, -5.26, -3.75]}}, "higher_forms_without_the_electronic_search": {"HSE06": [{"eV_higher": 0.22, "net_spin_moment_mu_B": 1, "new_bonds_angstrom": {"N1–Hf250": 2.38, "N13–Hf250": 2.46, "Hf181–O205": 2.38, "Hf184–O186": 2.49}, "broken_bonds_angstrom": {"Hf178–O186": 3.27, "Hf214–O233": 3.02, "O216–Hf255": 2.88, "O233–Hf250": 3.2, "O240–Hf263": 3.22, "Hf250–O254": 3.25}}]}}, {"charge": "−3", "formation_energy_eV": {"HSE06": 10.89, "HISS": 12.18}, "in_HSE06": {"net_spin_moment_mu_B": 0, "atoms": [{"atom": "N13", "bonds_angstrom": {"Ga29": 1.951, "Ga28": 1.983, "Hf255": 2.165, "Hf230": 2.293}, "bond_angles_degrees": [87.6, 107.0, 107.7, 110.9, 114.9, 125.7], "iao_charge": -0.92, "iao_charge_in_the_clean_stack": -0.91}, {"atom": "N3", "bonds_angstrom": {"Ga17": 1.958, "Ga21": 1.997, "Hf250": 2.237, "Hf255": 2.247}, "bond_angles_degrees": [86.0, 88.2, 102.6, 110.4, 134.9, 139.8], "iao_charge": -0.91, "iao_charge_in_the_clean_stack": -0.89}, {"atom": "N33", "bonds_angstrom": {"Ga58": 1.841, "Ga48": 1.845, "Ga49": 1.856}, "bond_angles_degrees": [113.9, 115.6, 115.6], "iao_charge": -0.93, "iao_charge_in_the_clean_stack": -0.86}, {"atom": "N4", "bonds_angstrom": {"Ga22": 1.84, "Ga19": 1.869, "Hf255": 1.975}, "bond_angles_degrees": [114.9, 117.4, 124.8], "iao_charge": -0.89, "iao_charge_in_the_clean_stack": -0.88}, {"atom": "N1", "bonds_angstrom": {"Ga17": 1.909, "Ga16": 1.932, "Ga28": 1.944, "Hf250": 2.684}, "bond_angles_degrees": [77.1, 104.8, 105.0, 107.0, 109.5, 144.0], "iao_charge": -0.92, "iao_charge_in_the_clean_stack": -0.92}, {"atom": "Hf213", "bonds_angstrom": {"O206": 1.843, "O189": 2.084, "O231": 2.085, "O242": 2.116, "N5": 2.257}, "iao_charge": 1.51, "iao_charge_in_the_clean_stack": 1.58}, {"atom": "O169", "bonds_angstrom": {"Hf215": 1.942, "Hf230": 1.976}, "bond_angles_degrees": [168.9], "iao_charge_in_the_clean_stack": -0.78}, {"atom": "Hf252", "bonds_angstrom": {"O208": 1.929, "O244": 1.933, "O243": 1.951, "N6": 2.141}, "bond_angles_degrees": [80.3, 91.6, 102.8, 110.2, 113.5, 136.0], "iao_charge": 1.51, "iao_charge_in_the_clean_stack": 1.6}], "distances_across_the_defect_angstrom": {"N33–N4": 3.11, "N13–N3": 3.23, "N3–N4": 3.35, "N13–N4": 3.36, "N3–N33": 3.57, "N13–N33": 3.67}, "new_bonds_angstrom": {"N1–Hf250": 2.68, "N3–Hf255": 2.25, "N13–Hf255": 2.17, "Hf214–O237": 2.23, "Hf226–O254": 2.12}, "broken_bonds_angstrom": {"N1–Hf213": 2.98, "O169–Hf252": 3.15, "Hf177–O195": 2.97, "Hf178–O186": 3.24, "O206–Hf226": 3.88, "O216–Hf255": 3.98, "O220–Hf255": 3.1, "O240–Hf263": 3.57, "O254–Hf255": 3.95}, "largest_move_of_a_host_atom_angstrom": {"within 5 Å": 1.66, "beyond": 0.99}, "localised_orbitals": [{"eV": 0.44, "spin": "both", "filling": 1.0, "share_on_the_near_atoms": 0.7, "largest_shares": {"N4": 0.32, "N33": 0.19, "N3": 0.07}}, {"eV": 1.12, "spin": "both", "filling": 1.0, "share_on_the_near_atoms": 0.79, "largest_shares": {"N33": 0.43, "N4": 0.26}}], "included_correction_for_periodic_images_eV": 0.38, "near_atoms_angstrom": {"Hf255": [0.17, 0.57, -1.52], "N13": [-1.7, -0.34, -0.91], "N3": [1.42, -1.17, -0.85], "N4": [0.6, 2.02, -0.26], "N33": [0.16, 0.17, 2.2], "Ga28": [-1.89, -2.09, -0.01], "Ga29": [-2.82, 0.95, 0.04], "Ga17": [1.07, -2.82, 0.15], "Ga58": [-1.56, -0.32, 2.64], "Ga21": [3.14, -0.53, -0.06], "Ga48": [1.47, -1.04, 2.65], "Ga49": [0.55, 1.95, 2.59], "Ga22": [2.3, 2.5, 0.26], "Ga19": [-0.7, 3.34, 0.02], "N1": [-0.58, -3.39, -0.62], "Hf250": [0.66, -2.21, -2.68], "Hf230": [-2.97, -1.18, -2.63], "O254": [2.57, -1.85, -3.52], "N5": [-0.27, 5.14, -0.67], "Ga16": [-1.08, -5.1, 0.14], "O231": [1.33, -4.14, -3.05], "Hf215": [4.64, -0.89, -3.0], "O169": [-4.93, -1.22, -2.82], "O189": [-2.29, 4.67, -2.73], "Hf213": [-0.23, -5.48, -2.72], "O206": [0.17, 4.78, -3.83], "O242": [-1.77, -4.75, -3.99], "O243": [4.76, -2.77, -3.73], "N6": [5.52, -4.77, -0.6], "O244": [4.0, -5.13, -3.38], "Hf252": [5.54, -4.2, -2.66], "O208": [-4.73, -5.25, -3.74]}}}], "to_add_to_HSE06's_formation_energies_eV": {"with Ga from GaN that is in equilibrium with the element N": -1.12}, "agreement_of_the_functionals": {"formation_energies_of_one_sign": "5 of 8"}, "run_times": ["r²SCAN relaxation in our DFT code (263 atoms): 176 s on 16 vCPUs (AMD EPYC).", "search of the defect's forms with the learned potential PET-MAD, 2 runs (262 atoms): 354 to 387 s each on 16 vCPUs (AMD EPYC, Intel Xeon).", "r²SCAN single point with a search for lower states in our DFT code (263 atoms): 182 s on 32 vCPUs (AMD EPYC).", "r²SCAN rough single points on the proposed forms in our DFT code, 8 runs (262 atoms): 297 to 375 s each on 16 vCPUs (AMD EPYC 9755).", "r²SCAN relaxation in our DFT code, 60 runs (262 to 263 atoms): 14 to 41 s each on one H100.", "relaxations with a learned potential, and not DFT, 16 runs (262 atoms): 10 to 22 s each on one shared H100.", "r²SCAN single point with a search for lower states in our DFT code, 11 runs (262 atoms): 17 to 27 s each on one H100.", "HSE06 relaxation in our DFT code, 2 runs (263 to 526 atoms): 33 to 49 s each on one H200.", "HSE06 single point with a search for lower states in our DFT code (263 atoms): 1,140 s on 32 vCPUs (AMD EPYC).", "HSE06 relaxation in our DFT code, 20 runs (262 to 525 atoms): 25 to 206 s each on one H100.", "HSE06 single point with a search for lower states in our DFT code, 21 runs (262 atoms): 54 to 190 s each on one H100.", "HISS single point with a search for lower states in our DFT code, 8 runs (262 atoms): 69 to 321 s each on one H100.", "HISS single point with a search for lower states in our DFT code (263 atoms): 1,463 s on 32 vCPUs (AMD EPYC).", "TASK single point with a search for lower states in our DFT code, 8 runs (262 atoms): 18 to 29 s each on one H100.", "TASK single point with a search for lower states in our DFT code (263 atoms): 170 s on 32 vCPUs (AMD EPYC)."]}